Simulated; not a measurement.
{"formula": "HgVO3", "space_group": "P-1", "property": "Bader charges", "method": {"name": "r²SCAN+rVV10, with Bader's analysis of the density", "program": "our DFT code", "known_error": "In our tests on over 100 crystals, our DFT code's and VASP's mean charges of an element differed by 0.01 e in the median, and by about 0.3 e at most, in perchlorates, where our DFT code's match a calculation with all the electrons."}, "notes": ["Sites are numbered by element in the order of the structure's list, and are given only where an element's atoms differ by 0.05 e or more.", "A Bader charge is not an oxidation state: in a salt it's usually smaller, and in an alloy it also counts how the atoms share the space.", "Our own script averages the atoms' charges, and gives any maximum of the density on a bond between two like atoms of a non-metal or metalloid to those atoms.", "The values leave out spin–orbit coupling.", "The remaining notes are on the crystal's structure and ground state.", "In our tests on thirteen oxides of pentavalent V, the gap in r²SCAN was from 13% narrower than the measured one to 30% wider, and more often wider."], "caution": "The crystal's structure or ground state is in some doubt; see the notes after the results.", "values": {"mean_charges_e": {"Hg": 0.66, "V": 2.29, "O": -0.98}, "charges_of_unlike_sites_e": {"O1": -1.13, "O2": -0.83, "O3": -0.99}, "mean_basin_volumes_Å3": {"Hg": 21.9, "V": 6.9, "O": 13.8}}, "structure": {"cell": {"a": 3.565, "b": 4.663, "c": 8.658, "alpha": 92.25, "beta": 102.72, "gamma": 89.64}, "sites": [["Hg", "2i", 0.1402, 0.1843, 0.423], ["V", "2i", 0.327, 0.6233, 0.1355], ["O", "2i", 0.2003, 0.4814, 0.909], ["O", "2i", 0.3351, 0.9671, 0.1506], ["O", "2i", 0.4146, 0.5169, 0.3284]], "relaxed_in": "r²SCAN+rVV10", "starting_structure": "a calculated one from the Materials Project"}, "ground_state": {"method": "r²SCAN+rVV10", "program": "our DFT code", "energy_above_hull_meV_per_atom": 0, "magnetic_order": "none"}, "notes_on_the_results": {"notes": ["The remaining notes are on the crystal's structure and ground state.", "Learned potentials relaxed some other structures of this formula and put them higher, and DFT didn't calculate them, so one may still be lower."]}, "run_times": {"this_property": ["Our DFT code, r²SCAN+rVV10 single point with Bader charges (10 atoms, 288 k-points): 13 s on 16 vCPUs (AMD EPYC)."]}}